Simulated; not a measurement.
{"formula": "Nb21S8", "space_group": "I4/m", "property": "phonon spectrum", "method": {"name": "harmonic phonons by finite displacements in r²SCAN", "program": "The DFT code for the forces and phonopy 4.13 for the interpolation, with our own scripts for the force constants and sums", "known_error": "In our tests on crystals that r²SCAN makes metals without moments, the entropy at 298 K was typically 2% from the measured one and at worst 13% too low (13 crystals), the highest optical frequency at Γ, without any longitudinal shift, typically 4% and at worst 14% (14), and the zone's boundary wasn't tested."}, "notes": ["The force constants are from frozen waves at 4 distinct wavevectors, on a superlattice that is at least 6 Å across.", "The electrons are smeared by 0.15 eV, which weakens any anomaly that comes from the Fermi surface.", "On a superlattice under 10 Å across the displacements may be off by 5% or more, since it has few of the long waves on which they rest.", "The sums over the modes are given whether or not the crystal survives to each temperature, and leave out anharmonicity, thermal expansion and the electrons' part.", "The k-points can move a metal's low modes far: in our tests a denser mesh raised one by half in one metal, and made a large imaginary one real in another.", "An instability that the Fermi surface causes between the calculated wavevectors could be missed, as could a weak one to a uniform strain.", "The Debye temperature is that of a Debye spectrum with the same mean frequency, and can lie far from the usual one, which rests on the sound waves.", "The dispersion's lines are in the reciprocal axes of the conventional cell, and run from Γ up to the wave that doubles the primitive cell. A point with * is interpolated, which is least sure for the lowest branches, and can make a real mode imaginary. On a superlattice under 10 Å across, a low mode with * can be off by half or more, as one was in our test of HfVGe.", "Wavevectors q are in the reciprocal axes of the conventional cell. After ≡ comes the shortest equivalent one."], "structure": {"cell": {"a": 16.84, "c": 3.369}, "sites": [["Nb", "2a", 0, 0, 0], ["Nb", "8h", 0.0198, 0.2775, 0], ["Nb", "8h", 0.0816, 0.5497, 0], ["Nb", "8h", 0.1852, 0.3838, 0], ["Nb", "8h", 0.1909, 0.8015, 0], ["Nb", "8h", 0.3656, 0.4516, 0], ["S", "8h", 0.0643, 0.1371, 0], ["S", "8h", 0.2129, 0.6356, 0]], "relaxed_in": "r²SCAN", "starting_structure": "a calculated one from the Materials Project"}, "values": {"has_imaginary_modes": false, "highest_frequency_cm-1": 416, "optical_frequencies_at_gamma_cm-1": [65, 71, 71, 74, 86, 87, 96, 98, 98, 108, 108, 112, 113, 114, 116, 126, 127, 127, 136, 136, 145, 146, 147, 148, 148, 153, 153, 156, 156, 157, 157, 159, 160, 162, 163, 165, 173, 174, 175, 178, 178, 178, 180, 193, 193, 193, 193, 193, 196, 200, 206, 206, 206, 212, 224, 224, 225, 228, 228, 232, 262, 271, 271, 271, 295, 298, 298, 302, 324, 327, 327, 328, 340, 345, 348, 348, 351, 364, 364, 379, 400, 407, 416, 416], "frequencies_at_zone_boundary_cm-1": {"q = (1/2, 1/2, 0)": [37, 43, 44, 49, 50, 79, 80, 87, 87, 92, 95, 101, 102, 104, 107, 107, 121, 123, 127, 128, 129, 138, 140, 144, 146, 146, 146, 148, 150, 150, 151, 152, 155, 156, 159, 159, 163, 164, 164, 171, 173, 174, 175, 178, 181, 186, 189, 191, 192, 194, 196, 201, 202, 205, 207, 210, 212, 221, 223, 224, 228, 228, 234, 262, 270, 272, 272, 296, 296, 298, 303, 324, 326, 328, 329, 341, 347, 347, 348, 350, 361, 365, 379, 402, 410, 413, 416], "q = (0, 0, 1) ≡ (1, 0, 0)": [50, 50, 51, 58, 64, 65, 67, 67, 88, 96, 96, 109, 114, 115, 115, 117, 119, 119, 119, 122, 122, 137, 138, 138, 141, 142, 143, 146, 149, 149, 153, 154, 159, 159, 160, 160, 161, 161, 163, 164, 173, 175, 176, 182, 182, 187, 189, 189, 192, 195, 195, 195, 202, 208, 209, 209, 213, 223, 223, 228, 228, 228, 234, 262, 271, 271, 273, 294, 299, 299, 301, 324, 326, 326, 330, 344, 345, 345, 348, 350, 362, 362, 380, 407, 411, 413, 413], "q = (1/2, 0, 1/2)": [61, 82, 83, 92, 127, 130, 131, 134, 135, 142, 142, 145, 147, 148, 148, 150, 151, 153, 154, 155, 156, 157, 159, 162, 163, 164, 165, 166, 168, 170, 171, 173, 173, 174, 175, 175, 179, 179, 180, 181, 182, 183, 189, 189, 194, 195, 197, 199, 200, 201, 202, 203, 206, 207, 209, 211, 214, 216, 217, 224, 225, 226, 227, 284, 285, 285, 285, 305, 318, 318, 328, 341, 342, 342, 348, 348, 358, 358, 365, 370, 380, 381, 382, 400, 407, 407, 407]}, "dispersion_cm-1": {"(ζ, 0, 0)": {"ζ = 0": [0, 0, 0, 65, 71, 71, 74, 86, 87, 96, 98, 98, 108, 108, 112, 113, 114, 116, 126, 127, 127, 136, 136, 145, 146, 147, 148, 148, 153, 153, 156, 156, 157, 157, 159, 160, 162, 163, 165, 173, 174, 175, 178, 178, 178, 180, 193, 193, 193, 193, 193, 196, 200, 206, 206, 206, 213, 224, 224, 225, 228, 228, 232, 263, 271, 271, 271, 295, 298, 298, 302, 324, 327, 327, 328, 340, 345, 348, 348, 351, 364, 364, 379, 400, 407, 416, 416], "ζ = 1/2*": [29, 33, 48, 59, 66, 67, 70, 75, 91, 93, 98, 102, 108, 109, 112, 116, 116, 117, 125, 130, 130, 136, 138, 141, 143, 143, 146, 147, 148, 152, 153, 155, 156, 157, 160, 161, 161, 163, 164, 170, 174, 174, 177, 178, 179, 185, 189, 192, 194, 194, 194, 199, 201, 205, 208, 209, 213, 222, 224, 226, 226, 229, 233, 262, 270, 271, 272, 295, 297, 298, 302, 324, 326, 326, 329, 341, 345, 348, 348, 350, 363, 363, 379, 402, 408, 415, 415], "ζ = 1": [50, 50, 51, 58, 64, 65, 67, 67, 88, 96, 96, 109, 114, 115, 115, 117, 119, 119, 119, 122, 122, 137, 138, 138, 141, 142, 143, 146, 149, 149, 153, 154, 159, 159, 160, 160, 161, 161, 163, 164, 173, 175, 176, 182, 182, 187, 189, 189, 192, 195, 195, 195, 202, 208, 209, 209, 213, 223, 223, 228, 228, 228, 234, 262, 271, 271, 273, 294, 299, 299, 301, 324, 326, 326, 330, 344, 345, 345, 348, 350, 362, 362, 380, 407, 411, 413, 413]}, "(ζ, ζ, 0)": {"ζ = 0": [0, 0, 0, 65, 71, 71, 74, 86, 87, 96, 98, 98, 108, 108, 112, 113, 114, 116, 126, 127, 127, 136, 136, 145, 146, 147, 148, 148, 153, 153, 156, 156, 157, 157, 159, 160, 162, 163, 165, 173, 174, 175, 178, 178, 178, 180, 193, 193, 193, 193, 193, 196, 200, 206, 206, 206, 213, 224, 224, 225, 228, 228, 232, 263, 271, 271, 271, 295, 298, 298, 302, 324, 327, 327, 328, 340, 345, 348, 348, 351, 364, 364, 379, 400, 407, 416, 416], "ζ = 1/4*": [21, 24, 43, 53, 62, 66, 81, 84, 89, 96, 98, 102, 103, 106, 109, 113, 116, 122, 124, 128, 131, 134, 139, 140, 145, 146, 148, 149, 151, 152, 154, 155, 155, 156, 160, 160, 163, 163, 165, 172, 173, 174, 175, 179, 180, 183, 190, 192, 193, 194, 194, 198, 202, 204, 207, 208, 212, 222, 224, 225, 227, 228, 233, 262, 270, 271, 272, 296, 297, 298, 303, 324, 326, 327, 328, 340, 345, 348, 348, 351, 363, 364, 379, 401, 408, 415, 416], "ζ = 1/2": [37, 43, 44, 49, 50, 79, 80, 87, 87, 92, 95, 101, 102, 104, 107, 107, 121, 123, 127, 128, 129, 138, 140, 144, 146, 146, 146, 148, 150, 150, 151, 152, 155, 156, 159, 159, 163, 164, 164, 171, 173, 174, 175, 178, 181, 186, 189, 191, 192, 194, 196, 201, 202, 205, 207, 210, 212, 221, 223, 224, 228, 228, 234, 262, 270, 272, 272, 296, 296, 298, 303, 324, 326, 328, 329, 341, 347, 347, 348, 350, 361, 365, 379, 402, 410, 413, 416]}, "(0, 0, ζ)": {"ζ = 0": [0, 0, 0, 65, 71, 71, 74, 86, 87, 96, 98, 98, 108, 108, 112, 113, 114, 116, 126, 127, 127, 136, 136, 145, 146, 147, 148, 148, 153, 153, 156, 156, 157, 157, 159, 160, 162, 163, 165, 173, 174, 175, 178, 178, 178, 180, 193, 193, 193, 193, 193, 196, 200, 206, 206, 206, 213, 224, 224, 225, 228, 228, 232, 263, 271, 271, 271, 295, 298, 298, 302, 324, 327, 327, 328, 340, 345, 348, 348, 351, 364, 364, 379, 400, 407, 416, 416], "ζ = 1/2*": [61, 82, 82, 93, 129, 129, 130, 130, 136, 144, 144, 144, 146, 149, 149, 149, 150, 154, 154, 155, 156, 156, 156, 162, 164, 164, 166, 167, 167, 168, 170, 175, 175, 175, 176, 176, 176, 180, 180, 180, 181, 184, 187, 193, 193, 193, 197, 199, 199, 201, 202, 204, 206, 206, 210, 211, 215, 215, 217, 224, 226, 226, 226, 284, 285, 285, 285, 305, 318, 318, 329, 341, 342, 342, 346, 350, 358, 358, 365, 370, 380, 381, 381, 400, 406, 407, 407], "ζ = 1": [50, 50, 51, 58, 64, 65, 67, 67, 88, 96, 96, 109, 114, 115, 115, 117, 119, 119, 119, 122, 122, 137, 138, 138, 141, 142, 143, 146, 149, 149, 153, 154, 159, 159, 160, 160, 161, 161, 163, 164, 173, 175, 176, 182, 182, 187, 189, 189, 192, 195, 195, 195, 202, 208, 209, 209, 213, 223, 223, 228, 228, 228, 234, 262, 271, 271, 273, 294, 299, 299, 301, 324, 326, 326, 330, 344, 345, 345, 348, 350, 362, 362, 380, 407, 411, 413, 413]}}, "density_of_states": {"bin_width_cm-1": 25, "percent_of_modes": [0, 0, 2, 4, 7, 12, 17, 16, 11, 3, 1, 6, 2, 8, 5, 2, 4]}, "mean_frequency_cm-1": 211, "mean_frequency_by_element_cm-1": {"Nb": 171, "S": 315}, "debye_temperature_of_the_mean_frequency_K": 404, "widest_gap_cm-1": 28, "branch_groups": [{"branches": 63, "range_cm-1": [0, 234], "kinetic_energy_percent": {"Nb": 94}}, {"branches": 20, "range_cm-1": [262, 382], "kinetic_energy_percent": {"S": 85, "Nb": 15}}, {"branches": 4, "range_cm-1": [391, 416], "kinetic_energy_percent": {"S": 90}}], "zero_point_energy_meV_per_atom": 39.2, "vibrational_free_energy_meV_per_atom": {"50 K": 39, "100 K": 37, "200 K": 22, "298 K": -2, "600 K": -119, "1000 K": -332}, "vibrational_entropy_J_per_K_mol_atoms": {"50 K": 1.7, "100 K": 7.7, "200 K": 19.5, "298 K": 28.1, "600 K": 44.6, "1000 K": 57.2}, "isochoric_heat_capacity_J_per_K_mol_atoms": {"50 K": 4.6, "100 K": 13.0, "200 K": 20.3, "298 K": 22.6, "600 K": 24.3, "1000 K": 24.7}, "isochoric_specific_heat_at_298_K_J_per_g_K": 0.297, "mean_on_site_force_constant_N_per_m": {"Nb": 178, "S": 200}, "rms_displacement_along_one_axis_at_298_K_Å": {"Nb": 0.065, "S": 0.067}, "rms_displacement_along_one_axis_at_0_K_Å": {"Nb": 0.035, "S": 0.044}, "rms_displacement_by_axis_at_298_K_Å": {"Nb": {"c": 0.066, "perpendicular to c": 0.064}, "S": {"c": 0.066, "perpendicular to c": 0.067}}}, "ground_state": {"method": "r²SCAN", "program": "dft", "energy_above_hull_meV_per_atom": 7, "magnetic_order": "none"}, "notes_on_the_results": {"notes": ["The zone's boundary is listed only where a wave doubles the cell. The softest mode there has 87% of its kinetic energy on Nb and 13% on S, and moves the atoms mostly perpendicular to c. Nb moves furthest."]}, "run_times": {"this_property": ["r²SCAN single point, 121 runs: from 17 s (29 atoms, 96 k-points) to 3.0 min (58 atoms, 48 k-points) on 16 vCPUs, summing to 3.4 h.", "phonopy, phonon spectrum and thermal properties from given force constants (29 atoms): 3 s on 4 vCPUs (AMD EPYC).", "phonopy, phonon density of states from given force constants (29 atoms): 2 s on 4 vCPUs (AMD EPYC).", "phonopy, phonon dispersion from given force constants (29 atoms): 1 s on 4 vCPUs (AMD EPYC).", "Together these used 54 vCPU-hours."]}}